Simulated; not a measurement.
{"formula": "RhPt9Ga2", "space_group": "P4/mmm", "property": "magnetic ground state among collinear orders", "method": {"name": "r²SCAN", "program": "dft", "known_error": "On metals with no moment on V to Ni or in an f shell in our tests, it told rightly whether a magnet has a net moment or is an antiferromagnet in 4 of 7, gave moments to 7 of 18 that have no magnetic order, and made weak magnets' moments several times too large. Its competing phases and elements may have used any of our builds. Put on one zero, their energies agreed within 0.13 meV per atom in nine of ten, but about one magnetic run in fifty ended in another state."}, "notes": ["The moments are spins alone, and a site's is that within a sphere whose radius is about 0.4 of its atom's shortest bond.", "The values with spin–orbit coupling rest on a further run, with no atom moved and the spins started along c. All the others leave it out.", "The magnetic orders were compared without spin–orbit coupling, which is strong on Rh, and can change which is lowest.", "r²SCAN can give a metal moments that are too large, or that the real one lacks, and can choose the wrong order."], "caution": "Some of these results are doubtful; see the notes after them.", "structure": {"cell": {"a": 3.918, "c": 11.695}, "sites": [["Rh", "1a", 0, 0, 0], ["Pt", "1c", 0.5, 0.5, 0], ["Pt", "2e", 0, 0.5, 0.5], ["Pt", "2h", 0.5, 0.5, 0.3339], ["Pt", "4i", 0, 0.5, 0.1685], ["Ga", "2g", 0, 0, 0.3334]], "relaxed_in": "r²SCAN", "starting_structure": "a calculated one from the Alexandria database"}, "values": {"magnetic_order": "antiferromagnetic", "kind_of_order_is_decided_in_this_method": false, "net_moment_μB_per_formula_unit": 0.0, "site_moments_μB": {"Rh": [0.92, -0.92]}, "with_spin_orbit": {"sizes_of_spin_moments_μB": {"Rh": 0.85}}, "without_it_on_the_same_k_points": {"sizes_of_spin_moments_μB": {"Rh": 0.93}}, "list_of_orders": [{"order": "parallel spins", "energy_meV_per_magnetic_atom": 0}, {"order": "spins opposed in all of the Rh–Rh pairs at 3.92 Å and half at 11.69 Å", "energy_meV_per_magnetic_atom": 0.7}, {"order": "spins opposed in none of the Rh–Rh pairs at 3.92 Å and all at 11.69 Å", "energy_meV_per_magnetic_atom": 5.2}, {"order": "the ground state's order (spins opposed in all of the Rh–Rh pairs at 3.92 Å and all at 11.69 Å)", "energy_meV_per_magnetic_atom": 8.3}]}, "ground_state": {"method": "r²SCAN", "program": "dft", "energy_above_hull_meV_per_atom": 39}, "notes_on_the_results": {"notes": ["By their coarse meshes of k-points, the list's energies can be several meV off.", "The magnetic order is undecided, since the lowest states are too close to rank with confidence. One of them has a net moment of 2.5 μB per formula unit, and the values are for another. Spins are opposed in all of the Rh–Rh pairs at 3.92 Å and in none at 5.54 Å. The spins form alternating (111) layers, 2.7 Å apart.", "This is the lowest state found from eight collinear starts. The list's distances and energies, per Rh, are from rougher runs with fewer k-points, on the structure relaxed from parallel spins. With the two compared states relaxed and with the full k-points, this state lies 0.7 meV per Rh below parallel spins. The list leaves out further states, from +11.8 up."]}}